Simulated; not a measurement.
{"formula": "BaMoO4", "space_group": "I4_1/a", "property": "the electronic and static permittivities, Born charges and optical vibrations at Γ", "method": {"name": "the dielectric response, starting from the crystal as relaxed in PBE+U (U = 4.38 eV on Mo)", "program": "our DFT code", "run_in": "PBE+U", "as_run": ["Our DFT code calculated the response to a field and the vibrations at Γ by perturbation theory in PBE+U, for the relaxed crystal."], "by_quantity": ["birefringence: PBE+U, of the electrons alone, at long wavelengths; in size", "refractive index: PBE+U, of the electrons alone, at long wavelengths"], "in_general": "Perturbation theory gives the electronic permittivity and, except in most magnets, the Born charges. Where it can't take the ground state's functional, another stands in. Harmonic vibrations give the ions' part. Against measurements, r²SCAN's electronic permittivity was typically 5% off (HSE06's 2%), at worst 31% high or 66% low, and the top frequency 3%. Across 120 crystals, r²SCAN's static permittivity was typically 4% off below 20, and 21% above. Our DFT code gives the electrons' response and force constants. A repeat uses VASP. Our own scripts take slopes where runs give only forces or Berry phases, impose symmetry and sum rules, find the modes, and apply Gonze and Lee's formulas."}, "notes": ["Our DFT code calculated the response to a field and the vibrations at Γ by perturbation theory in PBE+U, for the relaxed crystal."], "structure": {"origin_choice": 2, "cell": {"a": 5.666, "c": 12.909}, "sites": [["Ba", "4a", 0, 0.25, 0.125], ["Mo", "4b", 0, 0.25, 0.625], ["O", "16f", 0.1191, 0.017, 0.7018]], "relaxed_in": "PBE+U (U = 4.38 eV on Mo)", "starting_structure": "a measured one from the Crystallography Open Database"}, "values": {"electronic_permittivity": 3.5, "static_permittivity": 10.7, "refractive_index": 1.87, "birefringence": 0.01, "lowest_optical_vibration_at_Γ_in_cm⁻¹": 78, "highest_vibration_at_Γ_without_the_longitudinal_shift_in_cm⁻¹": 876, "highest_vibration_at_Γ_with_the_longitudinal_shift_in_cm⁻¹": 881}, "notes_on_the_results": {"notes": ["Electronic permittivity ε∞, with the ions held: 3.51 in the plane of a and b and 3.47 along c, with a mean of 3.50. Well below the gap and above the vibrations, the mean gives a refractive index of 1.870, and the birefringence is 0.010, with the lower index for a field along c.", "Born charges in e, as means over directions: Ba +3.08, Mo +3.96, O −1.76 (principal values −3.31, −1.13 and −0.85).", "Static permittivity, with the ions free and the cell held: 11.5 in the plane of a and b and 9.32 along c, with a mean of 10.7. Of the 7.25 that the ions add to the mean, 3.54 comes from the vibration at 98 cm⁻¹ (kinetic energy 50% O, 37% Ba and 13% Mo), 1.45 from that at 110 cm⁻¹ (53% Ba, 31% Mo and 16% O) and 0.98 from that at 128 cm⁻¹ (69% O, 17% Ba and 14% Mo). The polar vibrations' mean frequency, weighted by what each adds and taken over inverse squares, is 114 cm⁻¹.", "Optical vibrations at Γ, without the longitudinal shift, run from 78 to 876 cm⁻¹, and number 33. The lowest one's kinetic energy is 79% Ba, 11% O and 10% Mo, and the highest one's 100% O. With the field that a long polar wave brings, the highest frequency in any direction is 881 cm⁻¹, and that vibration's kinetic energy is 79% O and 21% Mo."]}, "run_times": {"this_calculation": ["Our DFT code, PBE+U DFPT Γ-point phonons, permittivity and Born charges with their ground state (12 atoms, 4×4×4 k-mesh): 48 s on 16 vCPUs (AMD EPYC)."]}}